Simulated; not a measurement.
{"formula": "Mg6PdPt", "space_group": "R-3m", "property": "plasma frequency and Fermi velocity", "method": {"name": "r²SCAN", "program": "The DFT code and BoltzTraP2 26.3.1", "known_error": "In our tests on 28 metals, its plasma frequencies missed the measured ones by 13% in the median and were mostly too high, most of all in the magnets Fe and FeSn, at 1.7 and 2.6 times the measured."}, "notes": ["BoltzTraP2 interpolated the bands from 396 irreducible k-points. The sums over the Fermi surface are at 300 K, without spin–orbit coupling. The plasma frequency is Drude's, unscreened. All electrons are taken to have one mean free path λ, which isn't calculated. Correlations that make electrons heavier are left out."], "values": {"plasma_frequency_eV": 6.9, "rms_fermi_velocity_1e5_m_per_s": 9.96, "resistivity_times_mean_free_path_1e-16_ohm_m2": 10.7, "lowest_plasma_frequency_eV": 6.56, "highest_plasma_frequency_eV": 7.07, "resistivity_times_mean_free_path_along_best_axis_1e-16_ohm_m2": 10.1, "resistivity_times_mean_free_path_along_worst_axis_1e-16_ohm_m2": 12.1}, "structure": {"cell": {"a": 4.639, "c": 22.734}, "sites": [["Mg", "6c", 0, 0, 0.1256], ["Mg", "6c", 0, 0, 0.2493], ["Mg", "6c", 0, 0, 0.3755], ["Pd", "3a", 0, 0, 0], ["Pt", "3b", 0, 0, 0.5]], "relaxed_in": "r²SCAN", "starting_structure": "a calculated one from the Alexandria database"}, "ground_state": {"method": "r²SCAN", "program": "dft", "energy_above_hull_meV_per_atom": 72, "magnetic_order": "none"}, "notes_on_the_results": {"notes": ["The plasma frequency is 7.07 eV in the ab plane and 6.56 along c, with a root mean square of 6.90. On their own k-mesh, these sums have 0.32 states per eV and atom at the Fermi level.", "The resistivity times λ is 10.1 × 10⁻¹⁶ Ω m² in the ab plane and 12.1 along c, with a harmonic mean of 10.7."]}, "run_times": {"this_property": ["r²SCAN single point with band energies, 2 runs (8 atoms, 392 k-points): 13 s (bands at 58 k-points) and 18 s (bands at 144 k-points) on 4 vCPUs (Intel Xeon).", "r²SCAN single point with band energies, 3 runs (8 atoms, 392 k-points): from 7 s (bands at 396 k-points) to 11 s (bands at 320 k-points) on 16 vCPUs, summing to 27 s.", "BoltzTraP2, band interpolation and Boltzmann transport, 3 runs (8 atoms, 5 bands): from 13 s (58 irreducible k-points) to 22 s (396 irreducible k-points) on 4 vCPUs (AMD EPYC), summing to 50 s.", "Together these used 13 vCPU-minutes."]}}